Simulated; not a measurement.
{"formula": "LaTi2O5", "space_group": "Pmmn", "property": "surface energy and work function", "of": {"face": "(0 1 1)", "termination": "O, with La at 0.38 Å beneath it as cut"}, "method": {"name": "r²SCAN on a slab", "program": "dft", "known_error": "In our r²SCAN tests on four faces of Fe and Ni, work functions were 0.25 to 1.0 eV too low, and Fe's mean surface energy matched measurement; other magnets' are untested."}, "notes": ["The slab was started in the crystal's magnetic order, and no other was tried at the face.", "The surface stress is rough: in our test on one face of a metal, it went from 0.8 to 1.9 N/m with the mesh and the thickness.", "The cut breaks 16.8 La–O (2.45 to 2.57 Å) and 4.2 Ti–O (2.03 Å) bonds per nm², for the two new faces together.", "The slab's atoms weren't shaken in DFT, so any distortion that orders the orbitals at the face may have been missed. In our tests with a U on six faces whose ions have a choice of orbitals, shaking lowered two surface energies, by 12 and 23%.", "The slab is bare and stoichiometric. A learned potential (PET-OMat) chose its cut and starting positions, from which r²SCAN relaxed it. A reconstruction may have been missed, and no other thickness was tried.", "The remaining notes are on the crystal's structure and ground state.", "r²SCAN can choose the wrong magnetic order, or give one to a crystal that really has none."], "caution": "Some of these results are doubtful; see the notes after them.", "structure": {"origin_choice": 2, "cell": {"a": 3.756, "b": 11.685, "c": 4.913}, "sites": [["La", "2a", 0.25, 0.25, 0.126], ["Ti", "4e", 0.25, 0.5918, 0.4059], ["O", "2b", 0.25, 0.75, 0.5516], ["O", "4e", 0.25, 0.0808, 0.4601], ["O", "4e", 0.25, 0.625, 0.0566]], "relaxed_in": "r²SCAN", "starting_structure": "a calculated one from the Alexandria database", "slab": {"atoms": 96, "thickness_A": 13.6, "surface_cell": {"a": 7.51, "b": 13.21, "gamma": 73.6}}}, "values": {"surface_energy_J_per_m2": 1.34, "work_function_eV": 3.21, "tensile_surface_stress_averaged_over_directions_N_per_m": 1.6, "outer_atoms_move_out_from_slab_middle_A": {"O": -0.27}}, "ground_state": {"method": "r²SCAN", "program": "dft", "energy_above_hull_meV_per_atom": 62, "magnetic_order": "antiferromagnetic"}, "notes_on_the_results": {"notes": ["Those differ slightly, which adds to the error of any difference between the runs, and can by itself fail a check.", "In r²SCAN+U (U = 1.4 eV on Ti) the crystal is a metal. Here it's relaxed and cut without the U, which our slabs keep only for closed shells, or for magnets with a clear gap. The slab's d or f electrons may still have settled in other orbitals than the crystal's, which isn't checked directly.", "The remaining notes are on the crystal's structure and ground state.", "The crystal lies 62 meV per atom above another structure of this formula, one built by analogy with a form of LaMn₂O₅, in space group Pbam.", "In its magnetic order, a distortion strains the crystal by up to 0.2% and shifts atoms by up to 0.03 Å, which is averaged out in the structure that is given.", "In r²SCAN, a gap as narrow as this crystal's is often half the real one, or less."]}, "run_times": {"this_property": ["The learned potential PET-OMat, first guess at the structure, which DFT may not use (32 atoms): 15 s on 4 vCPUs (AMD EPYC).", "The learned potential PET-OMat, screening and relaxations of candidate slabs, 4 runs: from 3.7 min (at most 96 atoms, 1 face) to 7.2 min (at most 172 atoms, 4 faces) on 16 vCPUs (AMD EPYC), summing to 20 min.", "r²SCAN relaxation in a fixed cell, 2 runs (spin-polarised, cell with vacuum): 4.7 min (32 atoms, 36 k-points, 17 steps) and 24 min (96 atoms, 15 k-points, 27 steps) on 16 vCPUs (AMD EPYC).", "r²SCAN single point, 6 runs (spin-polarised): from 86 s (32 atoms, 486 k-points) to 12 min (96 atoms, 32 k-points, cell with vacuum) on 16 vCPUs (AMD EPYC), summing to 28 min.", "r²SCAN single point with band energies (32 atoms, 81 k-points, bands at 20 k-points, spin-polarised, cell with vacuum): 2.2 min on 16 vCPUs (AMD EPYC).", "r²SCAN relaxation in a fixed cell, with its SCF unconverged (96 atoms, 15 k-points, spin-polarised, cell with vacuum): 52 min on 16 vCPUs (AMD EPYC).", "r²SCAN relaxation in a fixed cell (96 atoms, 15 k-points, spin-polarised, cell with vacuum, 12 steps): 3.6 h on 32 vCPUs (AMD EPYC).", "Together these used 151 vCPU-hours.", "These runs were for 3 cuts of its faces together."]}}